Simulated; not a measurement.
{"formula": "LiF", "space_group": "Fm-3m", "property": "a first look at the mean thermal expansion and, from orthorhombic up, each axis's", "method": {"name": "quasi-harmonic phonons in a learned potential, starting from the crystal as relaxed in r²SCAN", "program": "the learned potential PET-MAD", "settings": {"potential": "PET-MAD"}, "run_in": "PET-MAD", "by_quantity": ["bulk modulus: PET-MAD, Reuss's bound at 300 K, on a structure that the potential relaxed and DFT didn't", "Grüneisen parameter, linear thermal expansion: PET-MAD, quasi-harmonic to first order, on a structure that the potential relaxed and DFT didn't, at 300 K", "heat capacity: PET-MAD, quasi-harmonic to first order, at constant pressure, on a structure that the potential relaxed and DFT didn't, at 300 K"], "in_general": "The potential, not DFT, relaxes the crystal, whose phonons are calculated with it pulled and pushed. Grüneisen's relation gives the expansion, at the volume of 0 K. A potential's phonons can change erratically with strain. Which axis expands most is often wrong. The potential gives the forces and stresses. Our own scripts relax the crystal and take its compliance and force constants by finite differences, phonopy interpolates those, and the scripts sum over the modes.", "caveats": ["This first-order formula was chosen here over the full quasi-harmonic one because it matched measured expansions better, and this crystal may have been among those compared."]}, "structure": {"cell": {"a": 3.99}, "sites": [["Li", "4a", 0, 0, 0], ["F", "4b", 0.5, 0.5, 0.5]], "relaxed_in": "r²SCAN", "starting_structure": "a measured one from the Crystallography Open Database"}, "values": {"mean_linear_thermal_expansion_at_300_K_by_a_learned_potential_in_10⁻⁶/K": 36.7, "mean_linear_thermal_expansion_from_300_to_1000_K_by_a_learned_potential_in_10⁻⁶/K": null, "mean_Grüneisen_parameter_at_300_K_by_a_learned_potential": 1.71, "thermal_pressure_coefficient_at_300_K_by_a_learned_potential_in_MPa/K": 7.06, "Reuss_bulk_modulus_at_300_K_by_a_learned_potential_in_GPa": "59.8 (and 70.5 at 0 K without vibrations)", "heat_capacity_at_constant_pressure_at_300_K_by_a_learned_potential_in_J/(K·mol_of_atoms)": 21.7, "thermal_expansion_along_a_at_300_K_by_a_learned_potential_in_10⁻⁶/K": 36.7, "thermal_expansion_along_b_at_300_K_by_a_learned_potential_in_10⁻⁶/K": 36.7, "thermal_expansion_along_c_at_300_K_by_a_learned_potential_in_10⁻⁶/K": 36.7}, "notes_on_the_results": {"notes": ["Thermal expansion, quasi-harmonic to first order, in the learned potential PET-MAD, which learned r²SCAN. The potential itself relaxed the crystal, to 8.03 Å³ per atom, and every value here is for that structure, which DFT didn't relax. The phonons are on a dense mesh, with the crystal pulled and pushed a little. It leaves out electrons, spins, defects, melting and other changes of phase, and any anharmonicity beyond the modes' shift with strain.", "At 300 K the mean linear coefficient is 36.7 × 10⁻⁶/K. The mean coefficient is 13.1 at 100 K, 30.2 at 200 K, 39.6 at 400 K and 41.0 at 500 K. By 700 K its mean length has changed by over 1.7%, beyond which this first-order theory isn't trusted. At face value, and if the crystal stays solid, it gives an average of 41.5 from 300 to 1000 K, which isn't counted as a result. The modes and the stiffness are kept as at 0 K, so a real crystal's coefficient usually rises further when hot.", "At 300 K the coefficient is the mean Grüneisen parameter, 1.71, times the heat capacity, 4.13 J/(K cm³), over three times the bulk modulus, 64.1 GPa by Reuss's bound, all at the volume that zero-point motion gives at 0 K. The first two multiply to the thermal pressure coefficient, by which the pressure rises at fixed volume: 7.06 MPa/K.", "The lowest third of the modes, at 210 cm⁻¹ on average and with 89% of their kinetic energy on F, have a Grüneisen parameter of 1.51, and add 12.1 × 10⁻⁶/K to the mean coefficient. For the middle third (299 cm⁻¹, 65% on Li) those are 2.21 and 16.2, and for the highest (428 cm⁻¹, 74% on Li) 1.37 and 8.4.", "Zero-point motion changes the static crystal's volume by +2.74%, and warming to 300 K by a further +1.84%. That takes the bulk modulus from the static crystal's 70.5 GPa to 59.8. The heat capacity at 300 K is 20.5 J/(K·mol of atoms) at constant volume, and 21.7 at constant pressure."]}, "run_times": {"this_calculation": ["The learned potential PET-MAD, relaxation (2 atoms): 16 s on 4 vCPUs (AMD EPYC).", "The learned potential PET-MAD, relaxation, and quasi-harmonic phonons in supercells (2-atom unit cell): 38 s on 4 vCPUs (Intel Xeon).", "Together these used 3.6 vCPU-minutes."]}}